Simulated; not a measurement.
{"film": "amorphous InGaZnO₄ of low density (4.75 g/cm³)", "defect": "an oxygen vacancy", "method": "Plane-wave PAW DFT in VASP 6.6.1, with the potentials In_d, Ga_d_GW, Zn, O and H, at 450 eV, in a periodic amorphous cell of about 72 metal atoms, made self-consistent at the one k-point (¼, ¼, ¼). Each run begins with a rough one in PBEsol, which in a charged cell gives a BRMIX warning, as it starts from neutral atoms. Every run is a single point at a structure that r²SCAN relaxed in our DFT code, in a cell that a learned potential had quenched. A defect's structure is a minimum from a search about one site. It needn't be the lowest there, nor its charge the stable one. The cell has one defect for about 100 O, and a uniform background cancels any charge. Its O are matched to the perfect film's by the least movement, which also names any vacant site, and a distance from the defect is from the nearest of that site and its H. The O K edge is the absorption of X-rays by one O's 1s electron, in the dipole approximation, as the mean of three polarisations. The cell is made self-consistent, without spin, with a whole 1s electron or half of one taken from that O and from the cell, in the meta-GGA r²SCAN or LAK. With that density held, the empty levels are found at four special k-points. A line's energy is its level, plus the cost in total energy of the whole hole in the same functional, plus one constant for each method, which puts crystalline ZnO's highest peak at 537.6 eV, the median of seven published spectra, which span 1.1 eV. Lines are Gaussians, 1 eV wide at half height, and there are no vibrations or excitations of a second electron. Everything is for 528 to 548 eV. The edge is where the cross-section first reaches 0.25 Mb, the mean energy is weighted by it, and a peak is a maximum that stands out by 3% of the highest. An initial-state shift is the depth of r²SCAN's 1s level with no hole, less the mean in the perfect cell. For that, the levels of the half of the atoms that lie furthest from the defect are aligned with the perfect cell's. The O is the hydroxyl's, or at a vacancy the one within 4 Å whose level the vacancy changes most, up or down. It's compared with the O at the same site of the perfect film. A film's spectrum would be the mean over all its O. The initial-state shifts aren't corrected for the charged defect's periodic images or background. In, Ga and Zn count as bonded to O within 2.65, 2.35 and 2.5 Å, and to H within 2.45, 2.2 and 2.25, and H to O within 1.3.", "film's_making": "The film is modelled by 8 cubic, periodic and stoichiometric cells of 168 atoms, with no surface and no hydrogen of their own. A learned potential cooled each from a melt, at 10 K/ps from 1,900 to 700 K, in a swollen box that it then released, which left it less dense, with wider voids. r²SCAN relaxed the cells to zero pressure, though a cube keeps a shear stress of about 1 GPa, and aged them: it put a vacancy (neutral, and +2) or a proton at each O, or a hydride beside each metal atom, relaxed, undid that and relaxed again, and kept any form that was over 0.04 eV lower with no O–O or metal–metal bond. A wider search can still find lower ones. A sputtered or ALD film isn't made so, and its structure may differ.", "known_errors": "At three sites in r²SCAN with a whole hole, a 3×3×3 mesh in place of the four k-points changed the cross-section by 1% on average, and moved the edge and peaks by at most 0.1 eV, though a faint peak can come or go. No larger cell was tried, and no second code has repeated a spectrum.", "lab_check": "Six measured peaks of crystalline β-Ga₂O₃, In₂O₃ and Mg(OH)₂ were compared with our nearest ones. On the scale that we had fixed beforehand, from the highest peaks of ZnO and MgO, r²SCAN's with a whole hole were 1.0 eV off on average, or 30% of the peaks' spacing, which misses our bar of 15%. That matched different peaks of MgO, so after seeing the spectra we set the scale here on ZnO alone. On it the miss is 0.5 eV (15%) with a whole hole in either functional, which is no fresh test. Half a hole does as well on the oxides, but gives no separate first peak in the hydroxide. The heights weren't checked, and we found no measured spectrum of a film like these or of a defect.", "series": "O K edges: oxygen vacancies in amorphous InGaZnO₄ of low density (4.75 g/cm³)", "cell": {"name": "cell 7, site 149", "atoms_with_no_defect": "In24 Ga24 Zn24 O96", "side_Å": 13.74, "film's_density_g/cm³": 4.75}, "charge": "+2", "metals_about_the_vacant_site_in_the_perfect_film": "InGaZn", "atoms_within_4_Å_of_the_defect_or_described_below,_by_their_numbers_in_this_cell,_xyz_in_Å": "the vacant site: 0.00 0.00 0.00; Zn 57: -0.46 -0.70 2.12; O 88: 1.70 1.91 0.17; O 121: -0.02 1.04 2.50; O 155: 0.38 -0.40 -3.24; Ga 28: 0.72 3.17 -0.58; In 15: 0.57 -2.25 -2.34; O 117: -2.35 -1.17 2.06; O 160: 0.25 -2.40 2.61; O 128: 0.22 -3.48 -0.69; In 19: 1.82 2.07 2.30; O 104: -1.66 -2.01 -2.65; O 98: 0.19 3.03 -2.32; O 142: -0.91 3.75 0.01", "O": "atom 98", "is": "the most changed O within 4 Å", "neighbours_(and_how_many_O_each_metal_has)": "Ga at 1.82 Å (4 O), Zn at 1.95 Å (4 O), In at 2.02 Å (6 O), In at 2.61 Å (6 O)", "from_the_defect_Å": 3.82, "in_the_perfect_film": "Ga at 1.84 Å (4 O), Zn at 1.91 Å (4 O), In at 2.00 Å (5 O)", "moved_from_there_Å": 0.74, "initial-state_shift_in_r²SCAN_eV": 0.01, "of_which_the_change_from_the_perfect_film_eV": 0.5, "absorption_in_the_perfect_film": {"cross-section_in_Mb_at_every_0.5_eV_from_528_eV": {"r²SCAN, whole hole": "0.00 0.00 0.00 0.00 0.00 0.01 0.05 0.16 0.30 0.43 0.50 0.61 0.74 0.79 0.85 0.80 0.73 0.84 0.87 0.78 0.79 0.81 0.77 0.70 0.68 0.68 0.67 0.60 0.50 0.41 0.32 0.29 0.27 0.25 0.25 0.24 0.25 0.27 0.33 0.39 0.40", "r²SCAN, half a hole": "0.00 0.00 0.00 0.00 0.01 0.04 0.10 0.18 0.28 0.38 0.44 0.53 0.60 0.73 0.85 0.75 0.75 0.91 0.96 0.93 0.91 0.89 0.88 0.90 0.92 0.93 0.92 0.86 0.72 0.54 0.44 0.38 0.34 0.32 0.28 0.28 0.29 0.34 0.40 0.42 0.42", "LAK, whole hole": "0.00 0.00 0.00 0.00 0.00 0.02 0.08 0.19 0.33 0.44 0.52 0.66 0.73 0.76 0.82 0.76 0.76 0.82 0.75 0.72 0.75 0.76 0.74 0.69 0.67 0.68 0.66 0.56 0.48 0.38 0.30 0.28 0.25 0.24 0.24 0.24 0.26 0.29 0.34 0.38 0.38"}, "peaks_in_eV_(and_Mb)": {"r²SCAN, whole hole": "535.1 (0.85), 536.8 (0.89), 538.4 (0.81)", "r²SCAN, half a hole": "535.0 (0.85), 536.9 (0.96), 540.6 (0.93)", "LAK, whole hole": "535.0 (0.82), 536.5 (0.82), 538.4 (0.77)"}, "edge_eV": {"r²SCAN, whole hole": 531.83, "r²SCAN, half a hole": 531.86, "LAK, whole hole": 531.72}, "mean_energy_eV": {"r²SCAN, whole hole": 538.62, "r²SCAN, half a hole": 539.03, "LAK, whole hole": 538.56}}, "absorption_with_the_defect": {"cross-section_in_Mb_at_every_0.5_eV_from_528_eV": {"r²SCAN, whole hole": "0.00 0.00 0.00 0.00 0.00 0.00 0.02 0.09 0.23 0.40 0.61 0.68 0.65 0.71 0.83 0.90 0.84 0.81 0.88 0.94 0.93 0.88 0.81 0.70 0.60 0.52 0.45 0.39 0.33 0.33 0.36 0.34 0.29 0.29 0.28 0.29 0.32 0.36 0.41 0.45 0.45", "r²SCAN, half a hole": "0.00 0.00 0.00 0.00 0.00 0.02 0.07 0.14 0.22 0.39 0.56 0.57 0.57 0.63 0.80 0.86 0.81 0.84 0.89 1.00 1.14 1.22 1.13 0.97 0.84 0.72 0.60 0.48 0.44 0.47 0.46 0.40 0.36 0.33 0.32 0.34 0.38 0.42 0.49 0.50 0.46", "LAK, whole hole": "0.00 0.00 0.00 0.00 0.00 0.01 0.03 0.12 0.26 0.45 0.66 0.69 0.67 0.73 0.81 0.82 0.75 0.76 0.85 0.89 0.87 0.82 0.75 0.66 0.59 0.51 0.43 0.35 0.32 0.34 0.36 0.32 0.28 0.28 0.27 0.29 0.32 0.36 0.42 0.46 0.43"}, "peaks_in_eV_(and_Mb)": {"r²SCAN, whole hole": "533.4 (0.68), 535.5 (0.90), 537.6 (0.95), 543.1 (0.37)", "r²SCAN, half a hole": "535.3 (0.87), 538.5 (1.22), 542.7 (0.48), 547.3 (0.50)", "LAK, whole hole": "533.3 (0.70), 535.2 (0.83), 537.4 (0.89), 542.9 (0.36), 547.5 (0.46)"}, "edge_eV": {"r²SCAN, whole hole": 532.06, "r²SCAN, half a hole": 532.13, "LAK, whole hole": 531.96}, "mean_energy_eV": {"r²SCAN, whole hole": 538.73, "r²SCAN, half a hole": 539.08, "LAK, whole hole": 538.68}}, "change_from_the_perfect_film_eV": {"edge": {"r²SCAN, whole hole": 0.23, "r²SCAN, half a hole": 0.28, "LAK, whole hole": 0.24}, "mean energy": {"r²SCAN, whole hole": 0.11, "r²SCAN, half a hole": 0.05, "LAK, whole hole": 0.12}}, "run_times": ["r²SCAN ground state, with core levels and field gradients, in VASP, 2 runs (167 to 168 atoms): 698 to 931 s each on 16 vCPUs (AMD EPYC, Intel Xeon).", "r²SCAN single point with a core hole, and its absorption at that density, in VASP, 2 runs (167 to 168 atoms): 2,944 to 3,436 s each on 16 vCPUs (AMD EPYC).", "r²SCAN single point with half a core hole, and its absorption at that density, in VASP, 2 runs (167 to 168 atoms): 2,581 to 2,803 s each on 16 vCPUs (AMD EPYC, Intel Xeon).", "LAK single point with a core hole, and its absorption at that density, in VASP, 2 runs (167 to 168 atoms): 1,875 to 3,906 s each on 16 vCPUs (AMD EPYC).", "LAK ground state, with core levels and field gradients, in VASP, 2 runs (167 to 168 atoms): 1,181 to 1,372 s each on 16 vCPUs (AMD EPYC)."]}